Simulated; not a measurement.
{"title": "Diffusion of Ca through ScAl, by Sc vacancies", "series": ["Ca in intermetallic compounds, on a host atom's site", "Guests in ScAl, on the Sc site"], "method": "Plane-wave PAW DFT in our DFT code, in a neutral periodic cell of the ideal crystal, of fixed size, at 0 K, with no zero-point energy or spin–orbit coupling. The learned potential PET-OMat-S 1.0 proposed starting structures, and gives none of the values. r²SCAN relaxed them with quicker settings: a 2×2×2 k-mesh, a smearing of 0.2 eV, coarser grids, larger cores for a host's late metals, and plane waves that fade out around 390 eV. r²SCAN's energies are single points at those structures, on a 5×5×5 mesh (interpolated from a coarser one) with that cutoff at 390 eV and a search for lower electronic and magnetic states, and are extrapolated from a smearing of 0.1 eV to none. PBEsol, RPBE and optB86b-vdW gave single points on the coarse mesh, with spin only where r²SCAN has moments and with those structures stretched to each one's own lattice, and take r²SCAN's correction for the mesh.", "search": "The potential found 11 forms and tried 38 paths between them. r²SCAN then made 14 relaxations, screened the saddles that could matter by single points, and made 6 climbing-image elastic bands, from bent starts. No saddle's vibrations were calculated. The search allows one vacancy, within 6.1 Å of the guest, and at most one host atom on a wrong site, so it leaves out clusters of vacancies. This is diffusion through the perfect lattice, while in a real film grain boundaries are often much faster.", "definitions": "The migration barrier is the highest saddle of the lowest path found on which the guest can travel without end, over the defect's lowest form. The pair has to travel as a whole, so the vacancy must also get round the guest, or leave it and come back. A binding energy is positive where the two attract. The activation energies are the highest saddle over the lone guest on its site, with and without the cost of making the vacancy, and hold at low temperature while few guests are paired. But where a vacancy costs less than the binding energy, most guests on these sites are paired in equilibrium, so the one with equilibrium vacancies counts from the pair, and equals the migration barrier. Clusters aren't allowed for. A guest that prefers another sort of site has to pay that difference too. A removed host atom goes to a reservoir at either of two limits. Each is where the host meets that pure element (hexagonal close-packed Sc; face-centred cubic Al) or, if that comes first, where the other element's vacancies cost nothing. Each method has its own limits, which are named as in r²SCAN. These are outer bounds, which ignore antisites, the host's other compounds and any that the guest would form. A relaxation volume is by how much the defect would swell a free crystal, and directions are on the conventional cell's three axes.", "known_errors": "Against measurements, the main method's activation energies with equilibrium vacancies, taken at a pure element's chemical potential or midway between the two and not at these records' narrower limits, were 51% off on average (2.25 eV, and at worst 101% too high, for Mo in MoSi₂) for 10 cases in TiC, ZrC, NbC, NiAl, MoSi₂, TiSi₂, CoSi₂ and TiN, and 9 were too high. That misses our mark for the values. The other functionals erred alike. The cell's size and the search's limits explain a part. The rest, which wasn't tested, is probably that real samples are off stoichiometry, and diffuse by clusters of defects or along boundaries. So diffusion in a real film may be many decades faster. The barrier wasn't checked apart from the other terms. In tests, a final mesh 1.6 times as dense moved 9 barriers by 0.01 eV on average (0.4% of their size, and 0.03 eV at most), and 21 vacancies' formation energies by 0.03 eV on average (1.4% of their size, and 0.13 eV at most). Cells of twice the size moved 14 barriers by 0.09 eV on average (3.0% of their size, and 0.39 eV at most), and 12 vacancies' formation energies by 0.07 eV on average (2.3% of their size, and 0.29 eV at most). VASP in our DFT code's place moved 7 barriers by 0.01 eV on average (0.3% of their size, and 0.02 eV at most), and 4 vacancies' formation energies by 0.01 eV on average (0.3% of their size, and 0.02 eV at most). The search can miss a lower path or form. Of 53 routes that a test searched again, twice as hard and with other potentials, 4 ended with a saddle or a resting form over 0.1 eV lower, and 2 with one that much higher, by up to 23% of the barrier. Binding energies are less sure in proportion. The denser mesh moved 7 of them by 0.03 eV on average (9% of their size, and 0.06 eV at most), and the larger cells moved 10 by 0.04 eV (10%, and 0.14 eV at most).", "doubts": ["Some of these results are doubtful; see the notes after them."], "host": {"name": "ScAl", "structure": "CsCl type", "space_group": "Pm-3m (221)", "r²SCAN lattice constants, Å": [3.371, 3.371, 3.371], "r²SCAN bulk modulus, GPa": 81, "supercell": "108 sites, at least 14.3 Å from their images", "formation energy, eV per atom": {"r²SCAN": -0.49, "PBEsol": -0.47, "RPBE": -0.43, "optB86b-vdW": -0.48}, "r²SCAN mean Bader charges, e": {"Sc": 1.28, "Al": -1.28}, "r²SCAN chemical potentials, in eV from the pure elements'": {"Sc-rich": {"Sc": 0.0, "Al": -0.98}, "Al-rich": {"Sc": -0.98, "Al": 0.0}}}, "values": {"migration barrier, eV": {"r²SCAN": 1.78, "PBEsol": 1.78, "RPBE": 1.53, "optB86b-vdW": 1.67}, "vacancy's formation energy, eV": {"against pure Sc": {"r²SCAN": 1.25, "PBEsol": 1.28, "RPBE": 1.04, "optB86b-vdW": 1.15}, "Sc-rich": {"r²SCAN": 1.25, "PBEsol": 1.28, "RPBE": 1.04, "optB86b-vdW": 1.15}, "Al-rich": {"r²SCAN": 0.26, "PBEsol": 0.35, "RPBE": 0.17, "optB86b-vdW": 0.2}}, "activation energy with equilibrium vacancies, eV": {"Sc-rich": {"r²SCAN": 2.9, "PBEsol": 2.97, "RPBE": 2.46, "optB86b-vdW": 2.73}, "Al-rich": {"r²SCAN": 1.91, "PBEsol": 2.03, "RPBE": 1.59, "optB86b-vdW": 1.78}}, "binding energy of the lowest pair, eV": {"r²SCAN": 0.12, "PBEsol": 0.1, "RPBE": 0.11, "optB86b-vdW": 0.09}, "activation energy at a fixed concentration of vacancies, eV": {"r²SCAN": 1.65, "PBEsol": 1.69, "RPBE": 1.42, "optB86b-vdW": 1.58}, "r²SCAN binding energy of a pair 5.84 Å apart, eV": 0.12, "the path's highest hop that moves the guest": {"in which": "the guest moves 3.65 Å", "its top over the lowest pair, eV": {"r²SCAN": 1.3, "PBEsol": 1.32, "RPBE": 1.1, "optB86b-vdW": 1.24}}, "directions": "That barrier is for travel in all three dimensions.", "agreement": "r²SCAN, PBEsol, RPBE and optB86b-vdW put the migration barrier from 1.53 to 1.78 eV, a spread of 14% of r²SCAN's value."}, "rates": {"about": "Each is log₁₀ of a rate in s⁻¹, as ν exp(−E/kT) with that functional's energy. ν is 3.7 THz, the frequency in a sine-shaped well of the limiting hop's r²SCAN height, length and mass. That leaves out the entropy and the number of equivalent hops, which can add two or more decades, and an error of 0.1 eV is 0.75 decades at 400 °C.", "one pair's passages over the highest saddle": {"100 °C": {"r²SCAN": -11.4, "PBEsol": -11.5, "RPBE": -8.1, "optB86b-vdW": -10.0}, "400 °C": {"r²SCAN": -0.7, "PBEsol": -0.8, "RPBE": 1.1, "optB86b-vdW": 0.0}, "800 °C": {"r²SCAN": 4.2, "PBEsol": 4.2, "RPBE": 5.4, "optB86b-vdW": 4.7}}}, "the lowest form, in r²SCAN": {"form": "The guest is on a site of Sc, 0.09 Å from its centre. Empty site: Sc (5.7 Å from the guest).", "guest's nearest atoms' distances, Å": {"Al": [3.0, 3.0, 3.0, 3.07, 3.07, 3.07, 3.12, 3.26], "Sc": [3.31, 3.31, 3.31, 3.37, 3.38, 3.38]}, "guest's Bader charge, e": 1.18, "guest's Bader volume, Å³": 13.5, "guest's moment, μB": 0.0, "relaxation volume, Å³": -1.5, "atoms around the guest (x y z from it, Å)": "Al -1.68 -1.84 1.68; Al 1.84 1.68 1.68; Al -1.68 1.68 -1.84; Al 1.81 1.71 -1.80; Al -1.71 -1.80 -1.80; Al 1.80 -1.80 1.72; Al 1.80 -1.80 -1.80; Al -1.88 1.88 1.88; Sc -0.01 0.01 3.31; Sc -3.31 0.01 0.01; Sc -0.01 3.31 0.01; Sc 0.08 -0.08 -3.37; Sc 3.38 -0.08 -0.08; Sc 0.08 -3.38 -0.08"}, "the highest saddle, in r²SCAN": {"on a hop in which": "an atom of Sc moves 3.61 Å", "that atom's nearest atoms' distances, Å": {"Al": [2.71, 2.71, 2.72, 2.72]}, "guest's nearest atoms' distances, Å": {"Al": [2.95, 2.95, 3.02, 3.02, 3.04, 3.04, 3.06, 3.06], "Sc": [3.21, 3.25, 3.37, 3.4, 3.4, 3.8]}, "guest's Bader charge, e": 1.17, "guest's Bader volume, Å³": 13.2, "guest's moment, μB": 0.0, "relaxation volume, Å³": 8.6, "atoms around the guest (x y z from it, Å)": "Al -1.53 -1.49 2.02; Al -1.53 1.50 2.02; Al 1.66 1.89 -1.67; Al 1.66 -1.89 -1.67; Al 1.70 1.97 1.57; Al 1.70 -1.97 1.57; Al -1.94 1.64 -1.72; Al -1.94 -1.64 -1.72; Sc 3.21 0.00 -0.03; Sc -0.04 0.00 -3.25; Sc -3.36 0.00 0.24; Sc -0.24 -3.39 0.03; Sc -0.24 3.39 0.02"}, "path": {"about": "Energies here are r²SCAN's with the quicker settings, over form A, which is the lowest with the final ones. These hops can be repeated without end, and each round advances the guest by 2.38 Å along [1 1 0] on average.", "forms": {"A": {"energy, eV": 0.0, "form": "The guest is on a site of Sc, 0.09 Å from its centre. Empty site: Sc (5.7 Å from the guest)."}, "B": {"energy, eV": 0.07, "form": "The guest is on a site of Sc, 0.07 Å from its centre. Empty site: Sc (4.7 Å from the guest)."}, "C": {"energy, eV": 0.29, "form": "The guest is on a site of Sc, 0.14 Å from its centre. Empty site: Sc (3.5 Å from the guest)."}}, "hops": [{"from": "A", "to": "B", "in which": "an atom of Sc moves 3.62 Å", "top, eV": 1.57}, {"from": "B", "to": "C", "in which": "an atom of Sc moves 3.61 Å", "top, eV": 1.72}, {"from": "C", "to": "C", "in which": "the guest moves 3.65 Å", "top, eV": 1.22}, {"from": "C", "to": "B", "in which": "an atom of Sc moves 3.61 Å", "top, eV": 1.72}, {"from": "B", "to": "A", "in which": "an atom of Sc moves 3.62 Å", "top, eV": 1.57}]}, "notes_on_the_results": {"doubts": ["With the highest saddle the whole cell distorts (its far half by 0.16 Å), so that energy may depend much on the cell's size.", "A host atom's hop limits the path, and atoms can take wrong sites well under its top. Cycles with two host atoms on wrong sites weren't tried, so the barrier is an upper bound."]}, "run_times": ["r²SCAN relaxation of the perfect supercell, in our DFT code (108 atoms): 83 s on 16 vCPUs (AMD EPYC).", "r²SCAN single points at the full cutoff, on the fine mesh with a search for lower electronic states, and on the coarse mesh, in our DFT code, 8 runs (107 to 108 atoms): 26 to 38 s each on one H100.", "single points in PBEsol, RPBE, optB86b-vdW, in our DFT code, 4 runs (107 to 108 atoms): 11 to 24 s each on one H100.", "relaxations of a reference crystal or molecule in each functional, in our DFT code, 8 runs (1 to 4 atoms): 5 to 22 s each on 8 vCPUs (AMD EPYC, Intel Xeon, Intel Xeon 6975P-C).", "a search for forms and paths with the learned potential PET-OMat-S 1.0, which only proposes structures (107 atoms): 292 s on 8 vCPUs (Intel Xeon).", "a stretch of the search for the lowest path, which is many r²SCAN relaxations and elastic bands, in our DFT code (107 atoms): 151 s on one H100.", "a search for single sites' forms with the learned potential PET-OMat-S 1.0, which only proposes structures, 2 runs (107 to 108 atoms): 33 to 115 s each on 4 vCPUs (Intel Xeon).", "r²SCAN relaxations of one site, in our DFT code, 2 runs (107 to 108 atoms): 70 to 159 s each on 8 vCPUs (AMD EPYC, AMD EPYC 9755)."]}